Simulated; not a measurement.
{"formula": "Y6RuSe5", "space_group": "C2/m", "property": "electric field gradients and quadrupole couplings", "method": {"name": "r²SCAN", "program": "dft", "known_error": "In our tests on 74 crystals, none a known magnet or with a U, 83 quadrupole couplings lay typically 10% from the measured ones, but small ones can be far off, and in four salts with nearly degenerate d orbitals Fe's Mössbauer splittings were mostly 1.6 to 3 times too large."}, "notes": ["The gradients are for atoms at rest. Vzz is the tensor's principal value of largest size. A coupling is the size of eQVzz/h, for the isotope's tabulated quadrupole moment Q (Stone, IAEA, INDC(NDS)-0833, 2021). A site's number counts its element's sites in the structure's order."], "caution": "Some of these results are doubtful; see the notes after them.", "values": {"sites": {"Y1": {"Vzz_1e21_V_per_m2": -3.43, "asymmetry": 0.21}, "Y2": {"Vzz_1e21_V_per_m2": -4.01, "asymmetry": 0.13}, "Ru": {"Vzz_1e21_V_per_m2": -6.41, "asymmetry": 0.28, "Vzz_axis": "at 49° to its shortest bond (to Y)", "isotope": "101Ru", "quadrupole_coupling_size_MHz": 71.3, "highest_NQR_line_MHz": 21.1}, "Se1": {"Vzz_1e21_V_per_m2": 4.75, "asymmetry": 0.13}, "Se2": {"Vzz_1e21_V_per_m2": 0.57, "asymmetry": 0.29}, "Se3": {"Vzz_1e21_V_per_m2": -2.74, "asymmetry": 0.11}}}, "structure": {"cell": {"a": 7.153, "b": 12.382, "c": 7.125, "beta": 109.56}, "sites": [["Y", "4i", 0.2281, 0, 0.766], ["Y", "8j", 0.2303, 0.1543, 0.2316], ["Ru", "2a", 0, 0, 0], ["Se", "2d", 0, 0.5, 0.5], ["Se", "4g", 0, 0.3348, 0], ["Se", "4h", 0, 0.1754, 0.5]], "relaxed_in": "r²SCAN", "starting_structure": "a calculated one from the Alexandria database"}, "ground_state": {"method": "r²SCAN", "program": "dft", "energy_above_hull_meV_per_atom": 0, "magnetic_order": "antiferromagnetic", "kind_of_order_is_decided_in_this_method": false}, "notes_on_the_results": {"notes": ["By Löwdin's projections, Ru's d orbitals hold 7.51 electrons, and dxy + dx²−y² − (dxz + dyz)/2 − dz² is +0.01, with z along the axis of Vzz. These counts move charge from anions to cations, so they compare only between sites with like neighbours, and to about 0.03 electron. A positive imbalance makes Vzz more positive, but uneven p orbitals, which aren't counted, often outweigh it.", "At Y1, Y2, Se1, Se2 and Se3, a coarser mesh of k-points may change the gradient by up to a quarter, or by 0.04 × 10²¹ V/m² where it is small.", "The gradients are those of the magnetic state, whose order, uneven filling of the orbitals or slight distortion can give a site a gradient or an asymmetry that the structure's symmetry forbids. Where it makes a site's atoms differ, the largest is given. Vzz runs from −4.01 to −3.82 at Y2. An NQR line leaves out the hyperfine field of that order, which would split it.", "The remaining notes are on the crystal's structure and ground state.", "The magnetic order is undecided, since the lowest states are too close to rank with confidence. DFT often gives a metal weak moments that the real one lacks, so this one's may not be real.", "In its magnetic order, a distortion strains the crystal by up to 0.2%, which is averaged out in the structure that is given."]}, "run_times": {"this_property": ["r²SCAN single point with electric field gradients, 2 runs (24 atoms, spin-polarised): 3.0 min (168 k-points) and 18 min (360 k-points) on 16 vCPUs (AMD EPYC).", "r²SCAN single point (24 atoms, 144 k-points, spin-polarised): 2.9 min on 16 vCPUs (AMD EPYC).", "Together these used 6.5 vCPU-hours."]}}